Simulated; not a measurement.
{"formula": "Na3(HSO4)(SO4)", "space_group": "P2_1/c", "property": "orbital make-up of the electronic states", "method": {"name": "r²SCAN, with Löwdin's projections of the states", "program": "our DFT code", "known_error": "In our tests on 61 crystals, our DFT code and VASP agreed within 0.05 eV on a centre and 1 point on a share nine times in ten, but another choice of orbitals often changes a share by 10 to 60% of itself, and typically moves a centre by 0.1 eV, or by 0.3 for an early metal's d and 0.7 for a metal's p."}, "notes": ["Our DFT code projects the states on free atoms' orbitals, made orthogonal by Löwdin's method, and our own script averages over energy, so counts and shares are approximate.", "A shell's centre is the mean energy of the middle 80% of its filled states, over all its element's atoms, and its marks are the means around their 10% and 90% points. Its count includes its share of the bonds, so a formally empty shell has one too.", "Energies are from the valence-band top, and states are counted down to −12 eV. A shell may have gaps between its marks, so its centre is a mean and needn't be a level. Weight in a distant band can pull a mark far out, and the centre too.", "The shares of the highest filled and the lowest empty state are means over any states that are degenerate with them. Those within 0.3 eV can differ, since a flatter band nearby can outweigh that state.", "The remaining notes are on the crystal's structure and ground state.", "The gap in r²SCAN is typically 20 to 30% too narrow, by our tests."], "caution": "Some of these results are doubtful; see the notes after them.", "structure": {"cell": {"a": 8.673, "b": 9.616, "c": 9.081, "beta": 108.7}, "sites": [["Na", "2a", 0, 0, 0], ["Na", "2d", 0.5, 0, 0.5], ["Na", "4e", 0.1129, 0.1556, 0.3715], ["Na", "4e", 0.2354, 0.0029, 0.7734], ["H", "4e", 0.3993, 0.7326, 0.3817], ["S", "4e", 0.1351, 0.679, 0.9043], ["S", "4e", 0.3593, 0.1922, 0.1424], ["O", "4e", 0.0361, 0.5923, 0.7734], ["O", "4e", 0.09, 0.673, 0.3733], ["O", "4e", 0.1125, 0.6326, 0.05], ["O", "4e", 0.2441, 0.1254, 0.006], ["O", "4e", 0.3108, 0.6626, 0.9187], ["O", "4e", 0.3402, 0.1426, 0.2869], ["O", "4e", 0.3474, 0.1555, 0.6268], ["O", "4e", 0.4668, 0.6496, 0.3534]], "relaxed_in": "r²SCAN", "starting_structure": "a measured one from the Crystallography Open Database"}, "values": {"filled_shells": {"H 1s": {"electrons_per_atom": 0.4, "centre_eV": -8.78, "lower_mark_eV": -10.2, "upper_mark_eV": -4.2}, "S 3p": {"electrons_per_atom": 1.2, "centre_eV": -5.98, "lower_mark_eV": -7.7, "upper_mark_eV": -3.9}, "O 2p": {"electrons_per_atom": 4.9, "centre_eV": -2.79, "lower_mark_eV": -6.8, "upper_mark_eV": -0.3}}, "shares_within_0.3_eV_of_the_valence_band_top_percent": {"O 2p": 99, "the rest": 1}, "shares_within_0.3_eV_of_the_conduction_band_bottom_percent": {"O 2p": 3, "H 1s": 2, "the rest": 95}, "shares_of_the_highest_filled_state_percent": {"O 2p": 99, "the rest": 1}, "shares_of_the_lowest_empty_state_percent": {"H 1s": 2, "O 2p": 1, "the rest": 97}}, "ground_state": {"method": "r²SCAN", "program": "our DFT code", "energy_above_hull_meV_per_atom": 0, "magnetic_order": "none"}, "notes_on_the_results": {"notes": ["What a shell has below the lowest energy that is counted, as in the 2s bands of N, O and F, is left out, so its count can be short. That limit may run through a band here, so the marks and centres of H 1s may depend on it.", "The rest of the states lies in shells that aren't named, such as most elements' outer s, or in no orbital, as between the atoms. At the conduction-band bottom it is so large that the named shells are a poor description. Most metals' empty p shells aren't projected on, so their neighbours' counts and shares take in part of that weight."]}, "run_times": {"this_property": ["Our DFT code, r²SCAN single point with density of states (56 atoms, 3×3×3 k-mesh, 294-point k-mesh for the density of states): 2.6 min on 16 vCPUs (AMD EPYC)."]}}